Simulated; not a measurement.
{"formula": "YAu3", "space_group": "Pmmn", "property": "relaxed structure and ground state", "method": {"name": "revPBE", "program": "dft", "in_general": "The crystal is relaxed with density functional theory in a plane-wave PAW code, using revPBE, a GGA functional, with spin. DFT starts from a learned potential's guess (PET-MAD or PET-OMat) where that lies near the starting structure, and from the starting structure too where the guess goes far. A few collinear magnetic orders are tried wherever a moment survives, and the relaxation keeps the starting symmetry unless such an order lowers it. All this is at 0 K, for perfectly ordered crystals, without zero-point energy, spin–orbit coupling, a Hubbard U or long-range dispersion forces."}, "structure": {"origin_choice": 2, "cell": {"a": 5.085, "b": 6.288, "c": 5.178}, "sites": [["Y", "2a", 0.25, 0.25, 0.157], ["Au", "2b", 0.25, 0.75, 0.1685], ["Au", "4e", 0.25, 0.5073, 0.6627]], "relaxed_in": "revPBE", "starting_structure": "a calculated one from the Materials Project", "before_relaxation": {"space_group": "Pmmn", "origin_choice": 2, "cell": {"a": 5, "b": 6.228, "c": 5.103}, "sites": [["Y", "2a", 0.25, 0.25, 0.1555], ["Au", "2b", 0.25, 0.75, 0.1691], ["Au", "4e", 0.25, 0.5077, 0.6614]]}}, "values": {"volume_Å3_per_atom": 20.69, "density_g_per_cm3": 13.64, "formation_energy_eV_per_atom": -0.723, "band_gap_eV": 0.0, "magnetic_order": "none"}, "notes_on_the_results": {"notes": ["Relaxed YAu₃: space group Pmmn, 8 atoms in the primitive cell, 20.69 Å³ per atom, 13.64 g/cm³", "Neighbours: Y has 12 Au at 3.03 to 3.14 Å [anticuboctahedron]. Au1 has 8 Au (2 at 2.98, 2 at 3.03 and 4 at 3.14 Å) and 4 Y (2 at 3.05 and 2 at 3.14 Å) [anticuboctahedron]. Au2 has 8 Au at 2.98 to 3.24 Å and 4 Y (1 at 3.03, 1 at 3.08 and 2 at 3.11 Å) [anticuboctahedron].", "Formation energy: −0.723 eV per atom, from hcp Y (space group P6_3/mmc) and fcc Au (space group Fm-3m).", "Magnetism: no moments. No lower state came from starting with parallel spins.", "Band gap (revPBE): none, so it is a metal. The density of states at the Fermi level, averaged over about 0.1 eV, is 0.36 per eV per atom."]}, "run_times": {"this_calculation": ["revPBE single point, 5 runs (8 atoms): from 5 s (200 k-points, light settings) to 22 s (200 k-points, spin-polarised, light settings) on 4 vCPUs (AMD EPYC), summing to 53 s.", "revPBE relaxation (8 atoms, 240 k-points, 6 steps): 41 s on 4 vCPUs (AMD EPYC).", "revPBE relaxation (8 atoms, 560 k-points, 4 steps): 9 s on 16 vCPUs (AMD EPYC).", "revPBE single point with band energies (8 atoms, 256 k-points, bands at 250 k-points): 43 s on 4 vCPUs (AMD EPYC).", "Together these used 12 vCPU-minutes."]}}